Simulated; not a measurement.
{"formula": "MgPd2Ga2", "space_group": "P4/mbm", "property": "orbital make-up of the electronic states", "method": {"name": "r²SCAN, with Löwdin's projections of the states", "program": "our DFT code", "known_error": "In our tests on 61 crystals, our DFT code and VASP agreed within 0.05 eV on a centre and 1 point on a share nine times in ten, but another choice of orbitals often changes a share by 10 to 60% of itself, and typically moves a centre by 0.1 eV, or by 0.3 for an early metal's d and 0.7 for a metal's p."}, "notes": ["Our DFT code projects the states on free atoms' orbitals, made orthogonal by Löwdin's method, and our own script averages over energy, so counts and shares are approximate.", "A shell's centre is the mean energy of the middle 80% of its filled states, over all its element's atoms, and its marks are the means around their 10% and 90% points. Its count includes its share of the bonds, so a formally empty shell has one too.", "Energies are from the Fermi level, and states are counted down to −12 eV, or −17 for Ga 4s and Ga 4p. A shell may have gaps between its marks, so its centre is a mean and needn't be a level. Weight in a distant band can pull a mark far out, and the centre too.", "Densities of states are of both spins, and are converged to about 5%, except beside narrow peaks and in dips. Those at the Fermi level are averaged over about 0.1 eV, so beside a steep edge they take in its tail.", "The rest of the states lies in shells that aren't named, such as most elements' outer s, or in no orbital, as between the atoms. Most metals' empty p shells aren't projected on, so their neighbours' counts and shares take in part of that weight."], "caution": "The crystal's structure or ground state is in some doubt; see the notes after the results.", "structure": {"cell": {"a": 7.128, "c": 3.115}, "sites": [["Mg", "2a", 0, 0, 0], ["Pd", "4g", 0.1477, 0.6477, 0], ["Ga", "4h", 0.3503, 0.8503, 0.5]], "relaxed_in": "r²SCAN", "starting_structure": "a calculated one from the Alexandria database"}, "values": {"filled_shells": {"Pd 4d": {"electrons_per_atom": 9.4, "centre_eV": -3.98, "lower_mark_eV": -5.6, "upper_mark_eV": -2.5}, "Ga 4s": {"electrons_per_atom": 1.2, "centre_eV": -7.48, "lower_mark_eV": -9.7, "upper_mark_eV": -2.7}, "Ga 4p": {"electrons_per_atom": 2.5, "centre_eV": -3.77, "lower_mark_eV": -7.5, "upper_mark_eV": -0.8}}, "states_at_the_fermi_level_per_eV_per_atom": 0.2, "mean_states_per_eV_per_atom_in_ranges_from_the_fermi_level": {"−1.5 to 0 eV": 0.32, "−0.3 to 0 eV": 0.19, "0 to 0.3 eV": 0.19, "0 to 1.5 eV": 0.29}, "shares_at_the_fermi_level_percent": {"Ga 4p": 52, "Pd 4d": 24, "Ga 4s": 8, "the rest": 16}, "states_at_the_fermi_level_per_eV_per_atom_of_its_element": {"Pd 4d": 0.12, "Ga 4s": 0.042, "Ga 4p": 0.26}}, "ground_state": {"method": "r²SCAN", "program": "our DFT code", "energy_above_hull_meV_per_atom": 55, "magnetic_order": "none"}, "notes_on_the_results": {"notes": ["Within 1.5 eV of the Fermi level the density of states, per eV and atom and averaged over about 0.1 eV, is highest (0.51) at −1.25 eV. Within 1.5 eV of the Fermi level it is lowest (0.18) at −0.05 eV.", "The remaining notes are on the crystal's structure and ground state.", "Another structure of this formula, one from Alexandria in space group C2/c, lies 26 meV per atom below the crystal."]}, "run_times": {"this_property": ["Our DFT code, r²SCAN single point with density of states (10 atoms, 275 k-points, 1,701-point k-mesh for the density of states): 14 s on 16 vCPUs (AMD EPYC)."]}}